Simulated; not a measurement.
{"formula": "DyRhGe", "space_group": "Pnma", "property": "plasma frequency and Fermi velocity", "method": {"name": "r²SCAN", "program": "Our DFT code and BoltzTraP2 26.3.1", "known_error": "In our tests on 28 metals, its plasma frequencies missed the measured ones by 13% in the median and were mostly too high, most of all in the magnets Fe and FeSn, at 1.7 and 2.6 times the measured."}, "notes": ["BoltzTraP2 interpolated the bands from 415 irreducible k-points. The sums over the Fermi surface are at 300 K, without spin–orbit coupling. The plasma frequency is Drude's, unscreened. All electrons are taken to have one mean free path λ, which isn't calculated. Correlations that make electrons heavier are left out.", "The remaining notes are on the crystal's structure and ground state.", "Dy is calculated as trivalent, with its 4f electrons held in the core, so their moment and levels are left out. Its PAW file is pslibrary's, regenerated with an added f projector that was set by agreement with VASP."], "structure": {"cell": {"a": 6.914, "b": 4.294, "c": 7.5}, "sites": [["Dy", "4c", 0.001, 0.25, 0.1961], ["Rh", "4c", 0.1547, 0.25, 0.5685], ["Ge", "4c", 0.2896, 0.25, 0.8961]], "relaxed_in": "r²SCAN", "starting_structure": "a calculated one from the Materials Project"}, "values": {"plasma_frequency_eV": 3.1, "rms_fermi_velocity_1e5_m_per_s": 4.15, "resistivity_times_mean_free_path_1e-16_ohm_m2": 22.1, "lowest_plasma_frequency_eV": 2.68, "highest_plasma_frequency_eV": 3.57, "resistivity_times_mean_free_path_along_best_axis_1e-16_ohm_m2": 16.1, "resistivity_times_mean_free_path_along_worst_axis_1e-16_ohm_m2": 27.6}, "ground_state": {"method": "r²SCAN", "program": "our DFT code", "energy_above_hull_meV_per_atom": 0, "magnetic_order_without_4f_moments": "none"}, "notes_on_the_results": {"notes": ["The plasma frequency is 3.57 eV along b, 2.98 along c and 2.68 along a, with a root mean square of 3.10. On their own k-mesh, these sums have 0.40 states per eV and atom at the Fermi level.", "The resistivity times λ is 16.1 × 10⁻¹⁶ Ω m² along b, 26.8 along c and 27.6 along a, with a harmonic mean of 22.1."]}, "run_times": {"this_property": ["Our DFT code, r²SCAN single point with band energies, 5 runs (12 atoms, 224 k-points): from 10 s (bands at 69 k-points) to 29 s (bands at 415 k-points) on 16 vCPUs (AMD EPYC), summing to 92 s.", "BoltzTraP2, band interpolation and Boltzmann transport, 3 runs (12 atoms, 8 bands): from 3 s (69 irreducible k-points) to 4 s (415 irreducible k-points) on 4 vCPUs (AMD EPYC), summing to 10 s.", "Together these used 25 vCPU-minutes."]}}